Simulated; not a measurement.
{"formula": "Cs2NaCoH6", "space_group": "P-3m1", "property": "relaxed structure and formation energy", "method": {"name": "r²SCAN", "program": "dft", "known_error": "On compounds other than oxides and halides in our tests, it missed measured formation enthalpies by 0.06 eV per atom and volumes by 1.6% on average. Its competing phases and elements may have used any of our builds. Put on one zero, their energies agreed within 0.13 meV per atom in nine of ten, but about one magnetic run in fifty ended in another state."}, "notes": ["A learned potential took the relaxation's first steps, and DFT finished it. No distortion of lower symmetry was looked for, except any that an order of spins or orbitals brings, so the crystal may be unstable against one.", "The hull is built from a list of measured and predicted phases of these elements, in the same method. Most of those were relaxed by a learned potential and then loosely by DFT, which in a few left the potential's cell as it was.", "In our tests the cohesive energies of 22 transition metals missed by 0.4 eV per atom on average, and a compound carries its elements' errors in proportion.", "The formation energy leaves out zero-point energy, which matters with so much hydrogen.", "Our list of phases has no other structure of this formula, so none was compared.", "The gap in r²SCAN is typically 20 to 30% too narrow, by our tests."], "values": {"formation_energy_eV_per_atom": -0.298, "energy_above_hull_meV_per_atom": 0, "cohesive_energy_eV_per_atom": 2.42, "band_gap_eV": 2.36, "gap_is_direct": false, "least_direct_gap_eV": 2.39, "density_g_per_cm3": 3.27, "volume_Å3_per_atom": 17.98, "magnetic_order": "none", "dimensions_of_bonding": 3, "is_polar": false, "nearest_neighbours_Å": {"Co–H": 1.57, "Na–H": 2.24, "Cs–H": 3.04}, "neighbours": {"Cs": "9 H (3 at 3.04 and 6 at 3.15 Å)", "Na": "6 H at 2.24 Å", "Co": "6 H at 1.57 Å [CoH₆ octahedron]", "H": "1 Co at 1.57 Å, 1 Na at 2.24 Å and 3 Cs (1 at 3.04 and 2 at 3.15 Å)"}, "shortest_distances_of_other_pairs_Å": {"Na–Co": 2.7, "Cs–Co": 3.76, "Cs–Na": 3.91}, "lowest_mixture_of_other_formulas": [{"formula": "Cs3CoH6", "space_group": "Fm-3m", "share_of_atoms": 0.667, "formation_energy_eV_per_atom": -0.269, "structure_is_from": "Alexandria"}, {"formula": "Na3CoH6", "space_group": "Pnma", "share_of_atoms": 0.333, "formation_energy_eV_per_atom": -0.31, "structure_is_from": "OQMD"}], "energy_above_that_mixture_meV_per_atom": -16}, "structure": {"cell": {"a": 6.202, "c": 5.398}, "sites": [["Cs", "2d", "1/3", "2/3", 0.2899], ["Na", "1a", 0, 0, 0], ["Co", "1b", 0, 0, 0.5], ["H", "6i", 0.121, 0.879, 0.6622]], "relaxed_in": "r²SCAN", "before_relaxation": {"source": "a calculated one from the Alexandria database", "space_group": "P-3m1", "cell": {"a": 6.189, "c": 5.425}, "sites": [["Cs", "2d", "1/3", "2/3", 0.2891], ["Na", "1a", 0, 0, 0], ["Co", "1b", 0, 0, 0.5], ["H", "6i", 0.1223, 0.8777, 0.6608]]}}, "notes_on_the_results": {"notes": ["Through its 6 H, Na shares faces with 2 Co. Through its 6 H, Co shares faces with 2 Na. That count leaves out Cs.", "The formation energy is relative to bcc Cs, bcc Na, ferromagnetic fcc Co (lower in r²SCAN than its usual form) and H₂ molecules.", "The relaxed crystal is itself among the listed phases, one from Alexandria.", "No moments survive from a start with parallel spins.", "The band gap is indirect, from Γ to M. The least direct gap lies at M."]}, "run_times": {"relaxation_and_ground_state": ["The learned potential PET-OMat, first guess at the structure, which DFT may not use (10 atoms): 9 s on 4 vCPUs (AMD EPYC).", "r²SCAN single point, 2 runs (10 atoms): 4 s (243 k-points) and 5 s (80 k-points, spin-polarised) on 4 vCPUs (AMD EPYC).", "r²SCAN relaxation (10 atoms, 80 k-points, 4 steps): 6 s on 4 vCPUs (AMD EPYC).", "r²SCAN single point with band energies, 2 runs (10 atoms, 80 k-points): 6 s (bands at 52 k-points) and 6 s (bands at 9 k-points) on 4 vCPUs (AMD EPYC).", "Together these used 2.4 vCPU-minutes."]}}